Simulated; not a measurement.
{"formula": "YIrZn", "space_group": "Cmcm", "property": "Bader charges", "method": {"name": "r²SCAN, with Bader's analysis of the density", "program": "our DFT code", "known_error": "In our tests on over 100 crystals, our DFT code's and VASP's mean charges of an element differed by 0.01 e in the median, and by about 0.3 e at most, in perchlorates, where our DFT code's match a calculation with all the electrons."}, "notes": ["A Bader charge is not an oxidation state: in a salt it's usually smaller, and in an alloy it also counts how the atoms share the space.", "Our own script averages the atoms' charges, and gives any maximum of the density on a bond between two like atoms of a non-metal or metalloid to those atoms.", "Electrons between the atoms, as in an electride, count as an atom's unless the density has a maximum there.", "The values leave out spin–orbit coupling."], "caution": "The crystal's structure or ground state is in some doubt; see the notes after the results.", "values": {"mean_charges_e": {"Y": 1.68, "Ir": -1.75, "Zn": 0.08}, "mean_basin_volumes_Å3": {"Y": 15.1, "Ir": 26.4, "Zn": 15.0}}, "structure": {"cell": {"a": 4.123, "b": 9.906, "c": 5.538}, "sites": [["Y", "4c", 0, 0.2885, 0.25], ["Ir", "4c", 0, 0.5853, 0.25], ["Zn", "4a", 0, 0, 0]], "relaxed_in": "r²SCAN", "starting_structure": "a calculated one from the Alexandria database"}, "ground_state": {"method": "r²SCAN", "program": "our DFT code", "energy_above_hull_meV_per_atom": 16, "magnetic_order": "none"}, "notes_on_the_results": {"notes": ["The remaining notes are on the crystal's structure and ground state.", "The crystal lies 16 meV per atom above another structure of this formula, one built by analogy with a form of YRhZn, in space group Pnma."]}, "run_times": {"this_property": ["Our DFT code, r²SCAN single point with Bader charges (6 atoms, 750 k-points): 26 s on 4 vCPUs (Intel Xeon)."]}}